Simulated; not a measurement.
{"formula": "Sr14Sn3As12", "space_group": "R3", "property": "band gap", "method": {"name": "HSE06, without phonons or spin–orbit coupling, but for the values that name the coupling", "program": "dft", "known_error": "In our tests on 150 semiconductors to which it gave 1 to 4 eV, HSE06 missed the measured gap by 0.3 eV on average, and was up to about 1 eV too narrow in ionic ones."}, "notes": ["HSE06's band edges were sought on its k-mesh, at points where the ground state's bands lie at or near their edges, and where its own levels pointed to a narrower gap. So a place that symmetry doesn't fix is usually taken from those bands, and is only rough.", "The change that spin–orbit coupling makes to the gap is from HSE06 made self-consistent with it.", "Coordinates of k are in the reciprocal axes of the conventional cell."], "values": {"band_gap_eV": 1.48, "gap_type": "indirect, but nearly direct", "valence_top_at": "near k = (0.32, −0.17, 0.69)", "conduction_bottom_at": "near k = (0.01, 0.03, 0.76)", "least_direct_gap_eV": 1.51, "least_direct_gap_at": "near k = (0, 0.11, 0.67)", "band_gap_with_spin_orbit_eV": 1.46, "least_direct_gap_with_spin_orbit_eV": 1.48}, "structure": {"cell": {"a": 13.058, "c": 17.267}, "sites": [["Sr", "3a", 0, 0, 0], ["Sr", "3a", 0, 0, 0.2139], ["Sr", "9b", 0.0423, 0.4435, 0.8244], ["Sr", "9b", 0.046, 0.5951, 0.5825], ["Sr", "9b", 0.0476, 0.5972, 0.0881], ["Sr", "9b", 0.0721, 0.4771, 0.3423], ["Sn", "3a", 0, 0, 0.4011], ["Sn", "3a", 0, 0, 0.5653], ["Sn", "3a", 0, 0, 0.792], ["As", "9b", 0.1605, 0.7094, 0.768], ["As", "9b", 0.1671, 0.4629, 0.0086], ["As", "9b", 0.1694, 0.7205, 0.2627], ["As", "9b", 0.1705, 0.4564, 0.5278]], "relaxed_in": "r²SCAN+rVV10", "starting_structure": "a calculated one from the Materials Project"}, "ground_state": {"method": "r²SCAN+rVV10", "program": "dft", "energy_above_hull_meV_per_atom": 0, "band_gap_eV": 1.21, "band_gap_with_spin_orbit_eV": 1.16, "magnetic_order": "none"}, "notes_on_the_results": {"notes": ["At their nearest, the two edges' k-points lie 0.14 Å⁻¹ apart."]}, "run_times": {"this_property": ["HSE06 single point with band energies (29 atoms, 3×3×3 k-mesh, bands at 6 k-points): 3.1 min on 32 vCPUs (AMD EPYC).", "HSE06 single point with band energies (29 atoms, 4 k-points, bands at 3 k-points): 1.8 min on 16 vCPUs (AMD EPYC).", "HSE06+SOC single point with band energies (29 atoms, 4 k-points, bands at 3 k-points): 19 min on 16 vCPUs (AMD EPYC).", "Together these used 7.1 vCPU-hours."]}}